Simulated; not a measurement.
{"material": "amorphous SiO₂/largely crystalline HfO₂ with an oxide layer of 75% Ba and 25% Ag", "family": "dipole layers between amorphous silica and largely crystalline hafnia", "design": {"dopant": "Ba", "codopant": "Ag", "share": 25}, "added_cations_1e14_per_cm2": {"Ag": 1.81, "Ba": 5.44}, "method": "Learned potentials made this structure. NEP89 quenched the two films, and PET-MAD relaxed them, and then, with every mass set to 25 u, melted the middle of the stack at 5000 K, held it at 3200 K for 4.5 ps, cooled it to 1400 K in 9 ps and then to 100 K, and relaxed it. r²SCAN at 500 eV (PAW, Γ point, dipole correction) then relaxed it for up to 12 steps, towards 0.12 eV/Å. Atoms tagged 0 stayed where the potentials put them, and those tagged 2 moved as one body. The undoped stacks' and crystalline oxides' values were calculated beforehand in the DFT code, with the same PAW files. A threshold shift is the vacuum step of a blank, which is the same stack with a layer of HfO₂, less this stack's.", "check_against_measurements": "This method missed its check: for six elements, differences between mean shifts were 0.32 V off, where 0.25 was allowed and predicting no change gives 0.44. That supports a large change's direction, and not its size. The other quantities are unchecked. No measured shift was compared for Ag. No measured shift was compared for Ba.", "limits": "There is no silicon channel, gate metal or fixed charge, and the layer was put at the interface by hand. The potentials have no explicit long-range electrostatics. PET-MAD's energies favour large dipoles more than r²SCAN's do, so it probably exaggerates differences between layers. The slab's free faces can set its gap. The melt's height is fixed by an assumed volume for each oxide, which the added thickness mostly repeats.", "note": "This is one small glass. Its step scatters from glass to glass by 0.6 to 1.2 V, depending on the layer, so only the mean of many is a prediction. A state's shares are as the DFT code divides it among the atoms, and another division would give other shares.", "zero_of_the_shifts": "The blank only adds HfO₂ to HfO₂, which should shift nothing, yet its vacuum step lies 0.26 ± 0.05 V from that of the stack with no layer, for an unknown cause. So the zero of these shifts is unsure by about that much, and those from the blank were mostly more negative than the measured ones.", "threshold_shift_of_all_cells_V": {"mean": -1.365, "standard_error": 0.095, "cells": 126, "mean_from_the_stack_with_no_layer": -1.102}, "r2SCAN": {"vacuum_step_hafnia_less_silica_eV": -0.881, "slab_gap_eV": 2.938, "highest_filled_state_shares": {"Si": 0.0, "O": 0.58, "Hf": 0.03, "Ag": 0.38, "Ba": 0.01}, "lowest_empty_state_shares": {"Si": 0.03, "O": 0.43, "Hf": 0.01, "Ag": 0.31, "Ba": 0.21}, "threshold_shift_V": -1.031, "largest_force_left_eV_per_angstrom": 0.257, "dopants": {"Ag": {"effective_coordination_number": 3.1, "oxygen_bond_angstrom": 2.297, "share_of_its_oxygens_on_Si": 0.43, "share_of_its_oxygens_on_Hf": 0.57}, "Ba": {"effective_coordination_number": 5.65, "oxygen_bond_angstrom": 2.757, "share_of_its_oxygens_on_Si": 0.64, "share_of_its_oxygens_on_Hf": 0.36}}, "Si_O_Si_bridges": 46, "oxygens_on_one_Si": 6, "O_O_bonds": 0}, "structure_from_the_learned_potentials": {"cell_angstrom": [10.5, 10.5, 30.0], "elements": "Si Si O O O O Si Si O Si Si Si O O Si O O O O O Si Si Si O Si Si O O Si Si O Si O O O O O Si Si O O O O O O O O O O O Si O Si O O O Si O O O Si O O O O O O O O Si Si O O O O O O O O Hf Hf O Hf Hf O O Hf O O Hf Hf O O O Hf O O O O O O O Hf O O Hf Hf Hf Hf O O Hf Hf O O O Hf Hf O O O O O O Hf O O Hf Hf O O O O Hf O O Hf O O O Hf O Hf O Ag Ba Ba O O Ba Ag O Ba O Ba Ba O O O", "tags": "010100010111011111010101011000001110111100011011101101011010000110011010122222112222222112211212121211111112222112212221112122121212211111221111111111111111111", "positions_angstrom": [[0.085, 1.847, 6.566], [1.124, 8.261, 9.647], [5.733, 1.923, 9.228], [1.356, 2.812, 11.317], [9.48, 2.924, 5.934], [9.494, 8.159, 6.506], [8.336, 3.964, 6.561], [1.416, 10.461, 11.722], [6.788, 7.422, 6.276], [3.024, 2.631, 11.473], [5.914, 1.611, 10.878], [6.838, 9.34, 11.921], [6.843, 3.628, 5.987], [3.326, 6.49, 11.965], [4.81, 7.019, 11.498], [3.067, 3.898, 12.677], [5.895, 5.862, 11.918], [2.711, 0.947, 11.672], [8.656, 5.58, 6.457], [5.364, 5.482, 14.556], [0.212, 9.227, 6.857], [0.168, 3.837, 11.474], [4.4, 2.756, 8.833], [9.556, 3.33, 12.601], [8.275, 7.118, 6.938], [8.644, 8.075, 9.842], [1.802, 9.096, 10.857], [4.267, 8.167, 5.494], [3.259, 9.254, 6.245], [3.869, 7.798, 8.613], [1.657, 8.867, 6.133], [5.261, 3.991, 6.248], [8.074, 1.625, 13.96], [7.63, 8.017, 11.137], [1.905, 5.918, 14.178], [4.216, 2.88, 5.623], [7.691, 6.558, 13.961], [7.504, 0.172, 14.587], [6.502, 5.602, 13.44], [3.467, 3.286, 10.02], [1.594, 2.156, 6.017], [10.28, 0.24, 6.37], [2.362, 7.375, 9.041], [4.749, 7.57, 9.964], [1.186, 10.003, 13.258], [8.092, 7.309, 8.558], [8.551, 1.546, 9.749], [4.707, 2.192, 11.817], [7.184, 2.381, 11.563], [3.715, 9.208, 7.815], [8.029, 2.826, 12.845], [8.721, 9.618, 9.393], [5.203, 6.975, 6.173], [7.169, 4.034, 13.517], [8.313, 3.641, 8.142], [8.398, 10.23, 11.852], [9.092, 0.238, 10.498], [0.012, 2.103, 8.167], [10.197, 7.601, 10.279], [4.516, 6.73, 7.613], [3.172, 1.799, 6.294], [5.078, 5.465, 5.548], [3.427, 1.845, 7.905], [0.859, 5.261, 11.917], [9.849, 3.871, 10.09], [3.462, 0.288, 5.737], [4.916, 3.97, 7.86], [5.33, 8.37, 12.276], [6.037, 10.499, 11.052], [9.313, 2.744, 9.035], [2.332, 5.402, 12.732], [0.502, 9.185, 8.475], [2.965, 2.567, 20.736], [4.374, 4.336, 22.693], [1.897, 2.58, 24.451], [4.706, 6.085, 24.504], [9.956, 2.578, 24.505], [1.898, 6.083, 24.451], [5.805, 6.284, 20.418], [9.579, 6.168, 18.922], [3.263, 9.582, 22.978], [7.146, 9.584, 24.449], [5.851, 7.831, 24.079], [0.6, 4.328, 24.08], [4.374, 0.833, 22.694], [1.846, 7.833, 22.492], [0.599, 7.829, 24.079], [4.718, 2.72, 16.96], [8.226, 4.424, 18.856], [0.602, 0.828, 24.08], [8.514, 9.581, 22.977], [0.434, 7.935, 18.675], [8.299, 6.164, 20.805], [9.626, 0.83, 22.693], [4.098, 2.571, 18.761], [7.096, 7.829, 22.492], [5.38, 6.007, 17.448], [1.897, 9.58, 24.451], [0.521, 9.589, 20.641], [7.148, 6.084, 24.452], [5.748, 9.579, 20.861], [3.002, 9.584, 20.856], [7.022, 4.534, 20.44], [5.442, 1.074, 19.306], [2.994, 0.721, 18.747], [1.738, 7.778, 20.331], [1.602, 4.31, 20.324], [3.263, 6.085, 22.978], [5.849, 0.831, 24.08], [4.705, 9.581, 24.504], [7.144, 2.58, 24.449], [4.367, 9.69, 19.361], [9.678, 9.55, 19.195], [9.957, 6.079, 24.502], [1.846, 4.332, 22.494], [5.83, 8.583, 18.579], [8.513, 2.578, 22.979], [8.514, 6.08, 22.977], [4.703, 2.585, 24.506], [8.326, 9.567, 20.834], [0.415, 2.525, 20.49], [8.293, 0.688, 18.879], [9.624, 4.327, 22.694], [7.983, 2.595, 20.736], [3.264, 2.584, 22.977], [7.096, 0.831, 22.493], [9.206, 2.585, 16.947], [5.848, 4.333, 24.081], [9.491, 2.622, 18.9], [7.094, 4.333, 22.495], [0.531, 6.1, 20.438], [1.846, 0.834, 22.493], [9.625, 7.83, 22.69], [6.936, 7.953, 20.276], [9.576, 6.082, 16.942], [5.354, 3.928, 19.587], [7.035, 0.714, 20.436], [2.996, 6.016, 20.845], [4.375, 7.833, 22.691], [9.956, 9.579, 24.504], [1.616, 0.864, 20.301], [0.277, 4.288, 18.707], [4.368, 5.931, 19.06], [8.379, 7.914, 18.826], [6.875, 1.59, 17.219], [0.116, 0.978, 15.708], [4.759, 2.872, 14.5], [0.128, 0.496, 10.896], [0.275, 0.737, 18.592], [1.56, 5.732, 16.615], [3.511, 9.372, 13.036], [2.93, 4.414, 18.685], [6.267, 7.95, 16.052], [6.958, 9.514, 13.558], [9.747, 7.86, 13.317], [7.566, 4.615, 16.343], [3.273, 7.788, 18.924], [8.74, 9.941, 15.34], [6.177, 0.484, 15.435]]}, "structure_after_r2SCAN": {"cell_angstrom": [10.5, 10.5, 30.0], "elements": "Si Si O O O O Si Si O Si Si Si O O Si O O O O O Si Si Si O Si Si O O Si Si O Si O O O O O Si Si O O O O O O O O O O O Si O Si O O O Si O O O Si O O O O O O O O Si Si O O O O O O O O Hf Hf O Hf Hf O O Hf O O Hf Hf O O O Hf O O O O O O O Hf O O Hf Hf Hf Hf O O Hf Hf O O O Hf Hf O O O O O O Hf O O Hf Hf O O O O Hf O O Hf O O O Hf O Hf O Ag Ba Ba O O Ba Ag O Ba O Ba Ba O O O", "tags": "010100010111011111010101011000001110111100011011101101011010000110011010122222112222222112211212121211111112222112212221112122121212211111221111111111111111111", "positions_angstrom": [[0.085, 1.847, 6.566], [1.113, 8.239, 9.633], [5.733, 1.923, 9.228], [1.441, 2.727, 11.843], [9.48, 2.924, 5.934], [9.494, 8.159, 6.506], [8.336, 3.964, 6.561], [1.589, 10.611, 11.468], [6.788, 7.422, 6.276], [3.165, 2.646, 11.474], [6.008, 1.72, 10.862], [6.964, 9.446, 11.945], [6.843, 3.628, 5.987], [3.478, 6.629, 11.925], [4.94, 7.198, 11.473], [3.326, 4.003, 12.602], [6.054, 6.093, 11.907], [2.872, 0.996, 11.047], [8.656, 5.58, 6.457], [5.41, 5.671, 14.484], [0.212, 9.227, 6.857], [0.362, 3.872, 11.448], [4.4, 2.756, 8.833], [9.623, 3.623, 12.531], [8.275, 7.118, 6.938], [8.657, 8.099, 9.832], [1.742, 9.075, 10.87], [4.267, 8.167, 5.494], [3.259, 9.254, 6.245], [3.869, 7.798, 8.613], [1.657, 8.867, 6.133], [5.261, 3.991, 6.248], [8.131, 1.926, 13.704], [7.667, 8.111, 11.13], [1.98, 5.95, 14.02], [4.216, 2.88, 5.623], [7.823, 6.856, 13.969], [7.789, 0.457, 14.403], [6.601, 5.917, 13.467], [3.497, 3.348, 10.03], [1.594, 2.156, 6.017], [10.28, 0.24, 6.37], [2.362, 7.375, 9.041], [4.804, 7.706, 9.932], [1.545, 10.429, 13.089], [8.092, 7.309, 8.558], [8.543, 1.579, 9.8], [4.79, 2.154, 11.889], [7.171, 2.767, 11.416], [3.715, 9.208, 7.815], [8.056, 3.186, 12.678], [8.756, 9.645, 9.379], [5.203, 6.975, 6.173], [7.32, 4.364, 13.478], [8.313, 3.641, 8.142], [8.608, 10.228, 11.882], [9.173, 0.258, 10.473], [0.012, 2.103, 8.167], [10.197, 7.57, 10.24], [4.516, 6.73, 7.613], [3.172, 1.799, 6.294], [5.078, 5.465, 5.548], [3.427, 1.845, 7.905], [1.159, 5.277, 11.651], [10.099, 3.771, 10.039], [3.462, 0.288, 5.737], [4.916, 3.97, 7.86], [5.43, 8.574, 12.234], [6.307, 10.651, 11.03], [9.313, 2.744, 9.035], [2.536, 5.467, 12.606], [0.502, 9.185, 8.475], [3.942, 3.436, 20.629], [5.342, 5.202, 22.579], [2.866, 3.446, 24.337], [5.675, 6.951, 24.391], [10.924, 3.444, 24.392], [2.866, 6.949, 24.338], [6.777, 7.1, 20.328], [10.477, 7.004, 18.703], [4.232, 10.448, 22.864], [8.115, 10.45, 24.336], [6.82, 8.697, 23.966], [1.568, 5.193, 23.967], [5.342, 1.699, 22.58], [2.814, 8.699, 22.378], [1.567, 8.695, 23.966], [5.818, 3.513, 16.881], [9.172, 5.251, 18.694], [1.57, 1.694, 23.967], [9.483, 10.447, 22.864], [1.336, 8.774, 18.546], [9.269, 7.019, 20.665], [10.594, 1.696, 22.579], [5.092, 3.428, 18.664], [8.065, 8.695, 22.379], [6.217, 6.766, 17.311], [2.866, 10.446, 24.337], [1.509, 10.425, 20.532], [8.116, 6.95, 24.338], [6.73, 10.455, 20.763], [3.978, 10.454, 20.749], [8.013, 5.368, 20.323], [6.419, 1.919, 19.204], [3.958, 1.604, 18.658], [2.658, 8.614, 20.203], [2.552, 5.16, 20.176], [4.231, 6.95, 22.864], [6.817, 1.697, 23.966], [5.674, 10.447, 24.391], [8.112, 3.446, 24.336], [5.321, 10.561, 19.288], [10.661, 10.406, 19.095], [10.925, 6.945, 24.389], [2.815, 5.198, 22.381], [6.679, 9.257, 18.608], [9.481, 3.444, 22.865], [9.482, 6.945, 22.864], [5.672, 3.451, 24.392], [9.309, 10.422, 20.727], [1.378, 3.434, 20.35], [9.227, 1.478, 18.737], [10.592, 5.193, 22.58], [8.975, 3.44, 20.605], [4.232, 3.45, 22.864], [8.064, 1.697, 22.38], [10.046, 3.267, 16.733], [6.817, 5.199, 23.968], [10.487, 3.433, 18.673], [8.062, 5.199, 22.381], [1.47, 6.913, 20.23], [2.815, 1.7, 22.379], [10.593, 8.696, 22.577], [7.896, 8.789, 20.226], [10.319, 6.988, 16.727], [6.347, 4.771, 19.476], [8.015, 1.573, 20.323], [3.938, 6.869, 20.736], [5.343, 8.699, 22.578], [10.924, 10.445, 24.391], [2.578, 1.744, 20.198], [1.238, 5.11, 18.446], [5.303, 6.829, 18.986], [9.274, 8.772, 18.69], [7.93, 2.05, 16.931], [0.315, 1.838, 14.66], [5.115, 3.132, 14.538], [0.217, 0.602, 10.753], [1.216, 1.619, 18.579], [2.454, 6.414, 16.407], [3.682, 9.656, 12.962], [3.9, 5.263, 18.566], [7.706, 8.638, 16.452], [6.964, 9.844, 13.549], [10.083, 8.033, 13.377], [7.98, 5.134, 16.328], [4.164, 8.64, 18.826], [9.215, 10.331, 14.839], [6.772, 0.755, 15.605]]}, "run_times": ["melt and quench of 2 cells with the learned potential PET-MAD, 64 runs (159 atoms): 2,078 to 5,082 s each on 4 vCPUs (AMD EPYC, Intel Xeon).", "r²SCAN relaxation, 126 runs (159 atoms): 127 to 819 s each on 16 vCPUs (AMD EPYC, Intel Xeon).", "HSE06 single point, 4 runs (159 atoms): 568 to 1,014 s each on 16 vCPUs (AMD EPYC, Intel Xeon)."]}